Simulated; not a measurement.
{"formula": "C9H10N4O3", "space_group": "P-1", "property": "electric field gradients and quadrupole couplings", "method": {"name": "r²SCAN+rVV10", "program": "dft", "known_error": "In our tests on 74 crystals, 83 quadrupole couplings of various elements lay typically 10% from the measured ones, and within 25% four times in five, though small ones can be far off."}, "notes": ["The gradients are for atoms at rest. Vzz is the tensor's principal value of largest size. A coupling is the size of eQVzz/h, for the isotope's tabulated quadrupole moment Q (Stone, IAEA, INDC(NDS)-0833, 2021). A site's number counts its element's sites in the structure's order.", "Our tests had no ²H, and no ¹⁴N in a molecule. Where water or a CH₃, NH₃ or NH₄ group turns, a measured coupling is an average, and can be far smaller.", "The remaining notes are on the crystal's structure and ground state.", "In a crystal of molecules, the gap in r²SCAN+rVV10 was typically 35 to 45% narrower than by G₀W₀ in our tests."], "caution": "Some of these results are doubtful; see the notes after them.", "values": {"sites": {"C1": {"Vzz_1e21_V_per_m2": -3.79, "asymmetry": 0.02}, "C2": {"Vzz_1e21_V_per_m2": 3.42, "asymmetry": 0.44}, "C3": {"Vzz_1e21_V_per_m2": 2.19, "asymmetry": 0.38}, "C4": {"Vzz_1e21_V_per_m2": 0.55, "asymmetry": 0.57}, "C5": {"Vzz_1e21_V_per_m2": 5.07, "asymmetry": 0.04}, "C6": {"Vzz_1e21_V_per_m2": -3.02, "asymmetry": 0.48}, "C7": {"Vzz_1e21_V_per_m2": -3.03, "asymmetry": 0.44}, "C8": {"Vzz_1e21_V_per_m2": 4.94, "asymmetry": 0.02}, "C9": {"Vzz_1e21_V_per_m2": 1.84, "asymmetry": 0.82}, "H1": {"Vzz_1e21_V_per_m2": 2.92, "asymmetry": 0.08, "isotope": "2H", "quadrupole_coupling_size_MHz": 0.202, "highest_NQR_line_MHz": 0.155}, "H2": {"Vzz_1e21_V_per_m2": 2.72, "asymmetry": 0.09, "isotope": "2H", "quadrupole_coupling_size_MHz": 0.188, "highest_NQR_line_MHz": 0.145}, "H3": {"Vzz_1e21_V_per_m2": 2.69, "asymmetry": 0.03, "isotope": "2H", "quadrupole_coupling_size_MHz": 0.186, "highest_NQR_line_MHz": 0.141}, "H4": {"Vzz_1e21_V_per_m2": 2.75, "asymmetry": 0.1, "isotope": "2H", "quadrupole_coupling_size_MHz": 0.19, "highest_NQR_line_MHz": 0.147}, "H5": {"Vzz_1e21_V_per_m2": 2.68, "asymmetry": 0.2, "isotope": "2H", "quadrupole_coupling_size_MHz": 0.185, "highest_NQR_line_MHz": 0.148}, "H6": {"Vzz_1e21_V_per_m2": 2.79, "asymmetry": 0.09, "isotope": "2H", "quadrupole_coupling_size_MHz": 0.193, "highest_NQR_line_MHz": 0.149}, "H7": {"Vzz_1e21_V_per_m2": 2.8, "asymmetry": 0.1, "isotope": "2H", "quadrupole_coupling_size_MHz": 0.193, "highest_NQR_line_MHz": 0.15}, "H8": {"Vzz_1e21_V_per_m2": 2.78, "asymmetry": 0.07, "isotope": "2H", "quadrupole_coupling_size_MHz": 0.192, "highest_NQR_line_MHz": 0.148}, "H9": {"Vzz_1e21_V_per_m2": 2.64, "asymmetry": 0.05, "isotope": "2H", "quadrupole_coupling_size_MHz": 0.182, "highest_NQR_line_MHz": 0.139}, "H10": {"Vzz_1e21_V_per_m2": 2.75, "asymmetry": 0.09, "isotope": "2H", "quadrupole_coupling_size_MHz": 0.19, "highest_NQR_line_MHz": 0.147}, "O1": {"Vzz_1e21_V_per_m2": -14.8, "asymmetry": 0.25, "isotope": "17O", "quadrupole_coupling_size_MHz": 9.14, "highest_NQR_line_MHz": 2.71}, "O2": {"Vzz_1e21_V_per_m2": 16.7, "asymmetry": 0.56, "isotope": "17O", "quadrupole_coupling_size_MHz": 10.4, "highest_NQR_line_MHz": 2.95}, "O3": {"Vzz_1e21_V_per_m2": 16.8, "asymmetry": 0.55, "isotope": "17O", "quadrupole_coupling_size_MHz": 10.4, "highest_NQR_line_MHz": 2.95}, "N1": {"Vzz_1e21_V_per_m2": -8.14, "asymmetry": 0.06, "Vzz_axis": "towards a neighbouring C", "isotope": "14N", "quadrupole_coupling_size_MHz": 4.02, "highest_NQR_line_MHz": 3.07}, "N2": {"Vzz_1e21_V_per_m2": -6.22, "asymmetry": 0.58, "Vzz_axis": "at 89° to the line to its nearest atom, an H", "isotope": "14N", "quadrupole_coupling_size_MHz": 3.08, "highest_NQR_line_MHz": 2.75}, "N3": {"Vzz_1e21_V_per_m2": -7.5, "asymmetry": 0.37, "Vzz_axis": "at 56° to its shortest bond (to C)", "isotope": "14N", "quadrupole_coupling_size_MHz": 3.71, "highest_NQR_line_MHz": 3.12}, "N4": {"Vzz_1e21_V_per_m2": -7.45, "asymmetry": 0.43, "Vzz_axis": "at 58° to its shortest bond (to C)", "isotope": "14N", "quadrupole_coupling_size_MHz": 3.68, "highest_NQR_line_MHz": 3.16}}}, "structure": {"cell": {"a": 4.146, "b": 11.325, "c": 11.778, "alpha": 116.55, "beta": 91.97, "gamma": 95.44}, "sites": [["C", "2i", 0.0038, 0.1602, 0.0636], ["C", "2i", 0.1027, 0.3183, 0.9772], ["C", "2i", 0.1953, 0.1928, 0.9788], ["C", "2i", 0.1957, 0.8005, 0.3951], ["C", "2i", 0.2497, 0.4655, 0.3563], ["C", "2i", 0.2796, 0.6721, 0.3499], ["C", "2i", 0.3154, 0.8706, 0.3313], ["C", "2i", 0.401, 0.0697, 0.3115], ["C", "2i", 0.4423, 0.3037, 0.8007], ["H", "2i", 0.0481, 0.8439, 0.4739], ["H", "2i", 0.1303, 0.4096, 0.2604], ["H", "2i", 0.1731, 0.1089, 0.8837], ["H", "2i", 0.1515, 0.4266, 0.419], ["H", "2i", 0.1886, 0.4544, 0.9129], ["H", "2i", 0.3215, 0.0255, 0.2106], ["H", "2i", 0.3266, 0.1686, 0.3604], ["H", "2i", 0.3359, 0.9256, 0.6772], ["H", "2i", 0.453, 0.2102, 1.0124], ["H", "2i", 0.5114, 0.4621, 0.3539], ["O", "2i", 0.0926, 0.6179, 0.9503], ["O", "2i", 0.1773, 0.601, 0.4095], ["O", "2i", 0.2467, -0.0049, 0.371], ["N", "2i", 0.1526, 0.866, 0.8698], ["N", "2i", 0.2446, 0.3623, 0.899], ["N", "2i", 0.4588, 0.6181, 0.2516], ["N", "2i", 0.4947, 0.8197, 0.2323]], "relaxed_in": "r²SCAN+rVV10", "starting_structure": "a measured one from the Crystallography Open Database"}, "ground_state": {"method": "r²SCAN+rVV10", "program": "dft", "energy_above_hull_meV_per_atom": 249, "magnetic_order": "none"}, "notes_on_the_results": {"notes": ["By Löwdin's projections, N1's p orbital along the axis of Vzz holds 1.50 electrons, and the two across it 1.11 each on average; N3's p orbital along the axis of Vzz holds 1.59 electrons, and the two across it 1.20 each on average; N4's p orbital along the axis of Vzz holds 1.58 electrons, and the two across it 1.22 each on average. These counts move charge from anions to cations, so they compare only between sites with like neighbours, and to about 0.03 electron. In our tests such counts followed large changes of a gradient, but not always those of about 10%.", "Where the asymmetry is near 1, Vzz's sign and axis say little."]}, "run_times": {"this_property": ["r²SCAN+rVV10 single point with electric field gradients (52 atoms, 84 k-points): 18 s on 16 vCPUs (AMD EPYC).", "r²SCAN+rVV10 single point (52 atoms, 84 k-points): 19 s on 16 vCPUs (AMD EPYC).", "Together these used 9.9 vCPU-minutes."]}}